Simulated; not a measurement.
{"formula": "Al2Te5", "space_group": "I4/m", "property": "dielectric response", "method": {"name": "r²SCAN perturbation theory for the field, and r²SCAN+rVV10 finite displacements for the vibrations, at 0 K", "program": "dft", "known_error": "In our tests against measurements, in r²SCAN, electronic permittivities of main-group and closed-shell compounds were typically 4% too high (65 crystals), and static ones under 20 were 4% off (85, mostly measured at room temperature)."}, "notes": ["In our tests on crystals that have gaps under 1.5 eV and no Pb or Bi, the electronic permittivity was up to 40% off.", "The indices and the reflectance, at normal incidence, hold well below the gap and above the vibrations, and the polarisability is by Clausius and Mossotti's relation. A single permittivity is a mean over directions, and the single index and the reflectance follow from the mean electronic permittivity. The principal indices are listed lowest first, and the birefringence is their spread.", "Tensors have x along a and y in the plane of a and b, and a Born tensor is that of the atom at its site's listed position, with a row for each direction of the field. An element's sites are numbered in the structure's order.", "The listed frequencies are harmonic, at Γ and transverse, with each degenerate set given once. Stability away from Γ wasn't calculated.", "The values leave out spin–orbit coupling.", "The remaining notes are on the crystal's structure and ground state.", "The gap in r²SCAN+rVV10 is typically 20 to 30% too narrow, by our tests.", "With spin–orbit coupling a gap in r²SCAN+rVV10 is usually too narrow, so it needn't be nearer the real one than the gap without."], "structure": {"cell": {"a": 8.051, "c": 6.874}, "sites": [["Al", "4d", 0, 0.5, 0.25], ["Te", "2a", 0, 0, 0], ["Te", "8h", 0.1827, 0.3299, 0]], "relaxed_in": "r²SCAN+rVV10", "starting_structure": "a calculated one from the Alexandria database"}, "values": {"static_permittivity": 19.4, "electronic_permittivity": 11.1, "ionic_permittivity": 8.31, "refractive_index": 3.33, "principal_refractive_indices": [2.78, 3.568, 3.568], "birefringence": 0.789, "reflectance_below_the_gap": 0.289, "electronic_polarisability_Å3_per_formula_unit": 41.0, "static_permittivity_tensor": [[24.0, 0, 0], [0, 24.0, 0], [0, 0, 10.1]], "electronic_permittivity_tensor": [[12.7, 0, 0], [0, 12.7, 0], [0, 0, 7.73]], "born_charges_e": [{"site": "Al", "mean": 2.68, "tensor": [[2.41, 1.37, 0], [-1.37, 2.41, 0], [0, 0, 3.21]]}, {"site": "Te1", "mean": 3.26, "tensor": [[5.34, -0.99, 0], [0.99, 5.34, 0], [0, 0, -0.9]]}, {"site": "Te2", "mean": -2.15, "tensor": [[-1.3, -0.3, 0], [0.57, -3.78, 0], [0, 0, -1.38]]}], "infrared_active_frequencies_cm-1": [75, 89, 103, 294, 299], "permittivity_that_each_adds": [1.11, 0.12, 5.32, 1.08, 0.67], "other_optical_frequencies_cm-1": [80, 93, 96, 121, 122, 147, 261, 349], "highest_polar_longitudinal_frequency_cm-1": 335}, "ground_state": {"method": "r²SCAN+rVV10", "program": "dft", "energy_above_hull_meV_per_atom": 0, "magnetic_order": "none"}, "notes_on_the_results": {"notes": ["Of the 8.31 that the ions add to the mean permittivity, 5.32 comes from the vibration at 103 cm⁻¹ (kinetic energy 99% Te), 1.11 from that at 75 cm⁻¹ (94% Te) and 1.08 from that at 294 cm⁻¹ (85% Al and 15% Te). The polar vibrations' mean frequency, weighted by what each adds and taken over inverse squares, is 106 cm⁻¹.", "The lowest optical vibration's kinetic energy is 94% Te, and the highest one's 90% Al.", "The structure's symmetry forbids piezoelectricity."]}, "run_times": {"this_property": ["r²SCAN+rVV10 finite-difference Γ-point phonons with their ground state (7 atoms, 4×4×4 k-mesh): 29 s on 16 vCPUs (Intel Xeon).", "r²SCAN DFPT permittivity and Born charges with their ground state (7 atoms, 4×4×4 k-mesh, 6×6×6 k-mesh for the density and further k-points of its own for the field's response): 31 s on 16 vCPUs (AMD EPYC).", "Together these used 16 vCPU-minutes."]}}